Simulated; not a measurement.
{"formula": "La2PdPt4Sb3", "space_group": "P-4m2", "property": "optical response and colour of a metal", "method": {"name": "r²SCAN", "program": "dft", "known_error": "In our tests on 21 metals, its reflectance near 633 nm missed the measured one by 4 percentage points in the median, but by 19 to 28 in copper, TiN and AuAl₂, and in an earlier test by 38 in VN."}, "notes": ["The spectrum is that of independent particles, without local fields or spin–orbit coupling. The free electrons' damping isn't calculated, but taken as 0.1 eV. The transitions between bands are smeared by 0.1 eV, and their lifetimes, which would smooth peaks and dips, are left out.", "A reflectance is a flat surface's at normal incidence, and the colour is that of its mirror reflection in daylight. They and ε are means over polarisations. The film is free-standing and has that mean ε, and the sunlight is AM1.5G. The sphere is far smaller than the wavelength, and a value for a range is a mean over photon energy. The dip is the lowest clear local minimum from 390 to 750 nm, and its place is only rough.", "r²SCAN misplaces the f levels of La, so the transitions from or to them are unreliable.", "The lowest plasmon is taken as the first energy at which ε₁ rises through zero with an ε₂ under 2, or under 5 if that zero is sharp. The strongest peak of energy loss can lie far higher. Over 8 eV ε₁ often grazes zero, so the plasmon can be many eV wide, and another zero could have counted. Its energy hasn't been tested against measurement."], "values": {"unscreened_plasma_energy_of_free_electrons_eV": 3.47, "least_unscreened_plasma_energy_over_polarisations_eV": 1.88, "polarisation_of_plasmon_and_onset": "across c", "lowest_plasmon_eV": 13.28, "interband_onset_eV": null, "reflectance_percent": {"450 nm": 41, "550 nm": 49, "633 nm": 48, "650 nm": 48}, "permittivity_at_633_nm": {"ε1": 4.0, "ε2": 17}, "dip_in_reflectance": {"wavelength_nm": 420, "reflectance_percent": 39}, "interband_ε2": {"0.5 eV": 54, "0.75 eV": 31, "1 eV": 21, "1.25 eV": 18, "1.5 eV": 19, "2 eV": 17, "3 eV": 11, "5 eV": 8.1}, "colour_CIELAB": {"L*": 75, "a*": -3, "b*": 7, "C*": 8}, "sunlight_absorbed_by_an_opaque_piece_percent": 49, "daylight_through_a_10_nm_film_percent": 28, "width_of_hyperbolic_range_eV": 0.0, "absorption_of_a_small_sphere_in_water_um2_per_um3": {"400 to 700 nm": 16, "700 to 1350 nm": 6.9}, "mean_interband_ε2_from_800_to_2500_nm": 27}, "structure": {"cell": {"a": 4.553, "c": 10.634}, "sites": [["La", "2g", 0, 0.5, 0.2459], ["Pd", "1a", 0, 0, 0], ["Pt", "1c", 0.5, 0.5, 0.5], ["Pt", "1d", 0, 0, 0.5], ["Pt", "2g", 0, 0.5, 0.8698], ["Sb", "1b", 0.5, 0.5, 0], ["Sb", "2g", 0, 0.5, 0.6295]], "relaxed_in": "r²SCAN", "starting_structure": "a calculated one from the Alexandria database"}, "ground_state": {"method": "r²SCAN", "program": "dft", "energy_above_hull_meV_per_atom": 40, "magnetic_order": "none"}, "notes_on_the_results": {"notes": ["The free electrons' plasma energy is 3.47 eV (4.0 across c and 1.9 along c). The plasmon is given for light polarised across c, where the crystal conducts best. That polarisation's ε₁ first rises through zero at 1.15 eV, but with an ε₂ of 15 that is too damped to count as a plasmon. The lowest zero that is sharp, or has little loss, is the plasmon at 13.28 eV.", "For light polarised across c, the ε₂ of the transitions between bands is already over 1 at 0.3 eV, the lowest energy that is looked at, so no onset is given. A clear window, in which it stays under 1 just above the plasmon, is looked for only where the plasmon lies under 5 eV.", "The absorption of a small sphere of it in water has no strong, clear peak between 0.5 and 5 eV, but rises to 53 μm² per μm³ by 5 eV. The sphere's plasmon needs ε₁ near −3.5 and a small ε₂.", "From 5.16 eV to 6.10 eV, ε₁ is negative for one polarisation and positive for another, and that is the widest of several such stretches. But to count as hyperbolic it has to be larger in size than ε₂ in both, and no such range is 0.05 eV wide. Within that stretch it comes nearest at 5.58 eV, where ε is 0.66 + 7.0i across c and −0.69 + 7.4i along c."]}, "run_times": {"this_property": ["r²SCAN single point with independent-particle optics (10 atoms, 256 k-points, 128-point k-mesh for the optics, 193 bands, k·p interpolation between the k-points): 2.3 min on 4 vCPUs (AMD EPYC)."]}}